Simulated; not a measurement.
{"material": "I4/mmm Mn₂Au(001) on Pm-3m Sr₃SnO(100)", "family": "joints between two conductors", "design": {"substrate": "Sr3SnO", "film": "Mn2Au", "fit": 1}, "method": "One abrupt interface between two stoichiometric slabs in vacuum, at 0 K, with the film strained to the substrate. Indices are on the axes of each space group's standard setting. Each crystal was relaxed beforehand in r²SCAN+rVV10 in VASP. The learned potential PET-MAD ranked its faces and endings, and with D3 chose the arrangement, and but for magnetic metals and some other magnets set the film's thinning and inner displacements and each slab's far face, which DFT holds as they are. r²SCAN+rVV10 in our DFT code (PAW, 480 eV, dipole correction) relaxed up to 6 Å on each side of the interface, and the same atoms of each slab alone, for up to three pairs of endings. The values are those of the pair with the highest work of separation less the cost of its two cuts, which is the potential's less what the bare slabs gain in DFT.", "check_against_measurements": {"summary": "The works were compared with published values for 30 pairs. The 6 pairs of solid elements, whose values rest on estimated surface energies, were 0.27 J/m² off (root mean square), but the 24 of a metal on a carbide, nitride or boride, mostly measured as liquid drops and then raised by 28% (the median by which the solid metals' calculated surface energies exceed their liquids' measured surface tensions), were 1.3 J/m² too high on average, and their differences hardly beat predicting none (1.15 against 1.26 J/m²). The work functions of 41 faces, nearly all of elements, were 0.31 eV off, and 0.11 eV too low on average. Works between other compounds, and the distance, are unchecked. About a fifth of the library was added after this comparison: most of its magnets, ordered alloys and semimetals, every crystal of over 24 atoms, and those with Pr, Nd or a noble gas.", "properties": {"work of separation": {"bar": "missed, with an error in a change of 1.18 J/m², against a bar of 0.45 and 1.44 for predicting no change", "least_change_taken_as_resolved": "1.45 J/m²"}, "contact potential": {"bar": "missed, with an error in a change of 0.41 eV, against a bar of 0.30 and 0.82 for predicting no change", "least_change_taken_as_resolved": "0.45 eV"}}}, "warnings": ["r²SCAN often makes a magnetic metal's moments too large, as it may Mn₂Au's.", "Nothing tests how far the two crystals would react in time, or whether this interface could be grown. Other faces, endings or oxygen contents can give very different values."], "caution": "Some of these results are doubtful; see the notes after them.", "substrate": {"formula": "Sr3SnO", "space_group": "Pm-3m", "lattice_lengths_A": [5.131, 5.131, 5.131], "face": "(100)", "cells_in_the_ending": 1, "outer_planes_before_relaxing": "Sr₂O, SrSn at 2.6 Å", "on_the_relaxed_bare_face": "each element's outermost atom lies at a depth of 0.0 Å for Sr, 0.2 Å for O and 2.5 Å for Sn", "bare_work_function_eV": 2.98}, "film": {"formula": "Mn2Au", "space_group": "I4/mmm", "lattice_lengths_A": [3.306, 3.306, 8.453], "face": "(001)", "cells_in_the_ending": 1, "outer_planes_before_relaxing": "Au, Mn at 1.4 Å, Mn at 2.8 Å", "on_the_relaxed_bare_face": "each element's outermost atom lies at a depth of 0.0 Å for Au and 1.4 Å for Mn", "space_group_note": "The group is that without the spins. The cell was relaxed in a magnetic order of lower symmetry.", "note": "The lattice lengths are the unstrained crystal's, and the bare levels the strained film's.", "bare_work_function_eV": 4.66}, "fit": "5 cells of Mn₂Au(001) on 2 of Sr₃SnO(100), with [120] along [011], in 52.7 Å² and 75 atoms; the film is strained by −1.8% and −1.8% in the plane and +2.0% along its normal", "values": {"work_of_separation_J_per_m2": 1.95, "shortest_distance_across_A": 2.78, "contact_potential_eV": 1.69}, "standard_errors": {"work_of_separation_J_per_m2": 0.07, "contact_potential_eV": 0.22, "shortest_distance_across_A": 0.04}, "definitions": {"work_of_separation_J_per_m2": "The energy to part the interface into two relaxed slabs, with the film still strained.", "shortest_distance_across_A": "The shortest distance between an atom of the substrate and one of the film.", "contact_potential_eV": "The film's work function less the substrate's, on the bare faces that join.", "standard_errors": "Rough allowances for tied endings, a field in a slab, charge in r²SCAN's bands or a semimetal's gap on the k-mesh. They aren't statistical, and leave out the method's own error."}, "search": ["the learned potential PET-MAD, with D3's dispersion, relaxed 32 placings of 4 pairs of endings, and has a work of separation of 1.86 J/m² for this one", "Sr₃SnO ends, before relaxing and in one cell of its face, in Sr₂O, SrSn at 2.6 Å", "Mn₂Au ends, before relaxing and in one cell of its face, in Au, Mn at 1.4 Å, Mn at 2.8 Å", "the potential has no spin, and was given V in place of Mn", "in the search, magnetic Mn₂Au kept its bulk's structure throughout"], "other_endings": ["in the same DFT with Sr₃SnO ending in SrSn, Sr₂O at 2.6 Å, which ranks 0.13 J/m² behind: contact potential +1.25 eV and work of separation 1.82 J/m², with a bare work function of 3.42 eV for Sr₃SnO and Au–Sn nearest across (its joined cell's furthest atom, of Sr, moved 0.41 Å)", "in the same DFT with Sr₃SnO ending in SrSn, Sr₂O at 2.6 Å and Mn₂Au ending in Mn, Mn at 1.4 Å, Au at 2.8 Å, which ranks 0.37 J/m² behind: contact potential +0.49 eV and work of separation 1.58 J/m², with a bare work function of 3.42 eV for Sr₃SnO, a bare work function of 3.91 eV for Mn₂Au and Mn–Sn nearest across (its joined cell's furthest atom, of Sn, moved 0.47 Å; less sure, for an unsettled relaxation)", "another pair of endings ties with the first, in this ranking or in the potential's alone, so its values could have come first"], "bonding": "shortest distance across 2.78 Å (Au–O, the film's atom first); contacts within 1.17 times their covalent radii and 0.7 Å of both atoms' shortest: Au–Sr 15.2 per nm² at 3.07–3.41 Å", "magnetism": ["bulk Mn₂Au is antiferromagnetic, with 4.0 µB on Mn, which came lowest from 8 collinear starts in VASP's r²SCAN before it was relaxed, by 216 meV for each magnetic atom; longer and non-collinear orders weren't tried, and the real crystal's may differ", "in our DFT code's spheres, which differ from VASP's, its magnetic atoms nearest the interface have 3.9 to 4.0 µB on Mn, against 4.0 µB on Mn at the bare face; inside the slab they have 3.9 µB on Mn", "Mn₂Au's cells are counted as magnetic ones, and its slab's moments needn't cancel", "with spins started as in the bulk, the joined cell has −4.5 µB, and its parts −1.2"], "moments_of_the_structures_atoms_bohr_magnetons": [-0.01, -0.36, -0.01, -0.01, -0.0, -0.0, -0.06, -0.01, -0.01, -0.0, -0.0, -0.04, -0.02, -0.02, -0.02, -0.01, -0.36, -0.01, -0.01, -0.0, -0.0, -0.06, -0.01, -0.01, -0.0, -0.0, -0.04, -0.02, -0.02, -0.0, -4.19, 3.96, 0.01, -3.91, 3.92, 0.0, -3.9, 3.88, 0.09, -4.19, 3.96, 0.01, -3.91, 3.93, 0.0, -3.95, 3.88, 0.07, -4.19, 3.96, 0.01, -3.91, 3.92, -0.01, -3.95, 4.04, 0.07, -4.19, 3.96, 0.01, -3.91, 3.92, 0.0, -3.95, 3.88, 0.07, -4.19, 3.96, 0.01, -3.91, 3.92, 0.0, -3.95, 3.88, 0.07], "structure": {"cell_A": [[5.131, 5.131, 0.0], [-5.131, 5.131, 0.0], [0.0, 0.0, 40.32]], "symbols": "Sr Sn Sr Sr O Sr Sn Sr Sr O Sr Sn Sr Sr O Sr Sn Sr Sr O Sr Sn Sr Sr O Sr Sn Sr Sr O Mn Mn Au Mn Mn Au Mn Mn Au Mn Mn Au Mn Mn Au Mn Mn Au Mn Mn Au Mn Mn Au Mn Mn Au Mn Mn Au Mn Mn Au Mn Mn Au Mn Mn Au Mn Mn Au Mn Mn Au", "substrate_atoms": 30, "positions_from_the_learned_potential_A": [[2.56, 2.57, 6.51], [5.13, 5.13, 6.87], [-0.0, 2.57, 9.25], [-2.57, 5.13, 9.25], [2.56, 2.56, 9.21], [2.57, 2.57, 11.85], [0.0, 0.0, 11.85], [0.0, 2.57, 14.41], [-2.57, 5.13, 14.41], [2.57, 2.57, 14.41], [2.55, 2.56, 17.02], [0.0, 10.26, 16.98], [0.01, 3.02, 19.71], [-3.02, 5.13, 19.71], [-2.56, 7.69, 19.37], [2.56, 7.7, 6.51], [-0.01, 5.13, 6.87], [-0.0, 7.7, 9.25], [2.56, 5.13, 9.25], [2.56, 7.7, 9.21], [-2.57, 2.57, 11.85], [0.0, 5.13, 11.85], [0.0, 7.7, 14.41], [2.57, 5.13, 14.41], [-2.57, 2.57, 14.41], [-2.56, 2.57, 17.05], [0.01, 5.13, 16.97], [-0.03, 7.25, 19.68], [3.01, 5.13, 19.69], [-2.55, 2.57, 19.45], [-2.54, 2.56, 33.81], [3.62, 5.64, 32.41], [-2.54, 2.56, 30.96], [3.62, 5.64, 29.5], [-0.48, 8.72, 28.1], [3.62, 5.64, 26.64], [-2.54, 2.56, 25.19], [3.62, 5.64, 23.79], [-2.54, 2.56, 22.33], [0.54, 1.53, 33.81], [-3.56, 4.61, 32.41], [0.54, 1.53, 30.96], [-3.56, 4.61, 29.5], [-2.54, 2.56, 28.1], [-3.56, 4.61, 26.64], [0.54, 1.53, 25.19], [-3.56, 4.61, 23.79], [0.54, 1.53, 22.33], [1.57, 4.61, 33.81], [-2.54, 7.69, 32.41], [1.57, 4.61, 30.96], [-2.54, 7.69, 29.5], [-1.51, 5.64, 28.1], [-2.54, 7.69, 26.64], [1.57, 4.61, 25.19], [-2.54, 7.69, 23.79], [1.57, 4.61, 22.33], [-0.48, 8.72, 33.81], [0.54, 6.66, 32.41], [-0.48, 8.72, 30.96], [0.54, 6.66, 29.5], [1.57, 4.61, 28.1], [0.54, 6.66, 26.64], [-0.48, 8.72, 25.19], [0.54, 6.66, 23.79], [-0.48, 8.72, 22.33], [-1.51, 5.64, 33.81], [-0.48, 3.59, 32.41], [-1.51, 5.64, 30.96], [-0.48, 3.59, 29.5], [0.54, 1.53, 28.1], [-0.48, 3.59, 26.64], [-1.51, 5.64, 25.19], [-0.48, 3.59, 23.79], [-1.51, 5.64, 22.33]], "relaxed_positions_A": [[2.56, 2.57, 6.51], [5.13, 5.13, 6.87], [-0.0, 2.57, 9.25], [-2.57, 5.13, 9.25], [2.56, 2.56, 9.21], [2.57, 2.57, 11.85], [0.0, 0.0, 11.85], [0.0, 2.57, 14.41], [-2.57, 5.13, 14.41], [2.57, 2.57, 14.41], [2.56, 2.56, 17.03], [0.0, 10.26, 16.96], [0.02, 2.99, 19.74], [-2.99, 5.15, 19.75], [-2.56, 7.7, 19.35], [2.56, 7.7, 6.51], [-0.01, 5.13, 6.87], [-0.0, 7.7, 9.25], [2.56, 5.13, 9.25], [2.56, 7.7, 9.21], [-2.57, 2.57, 11.85], [0.0, 5.13, 11.85], [0.0, 7.7, 14.41], [2.57, 5.13, 14.41], [-2.57, 2.57, 14.41], [-2.56, 2.57, 17.07], [0.0, 5.13, 16.96], [-0.02, 7.27, 19.74], [3.0, 5.12, 19.74], [-2.56, 2.56, 19.48], [-2.54, 2.56, 33.74], [3.62, 5.64, 32.34], [-2.54, 2.56, 30.88], [3.62, 5.64, 29.43], [-0.49, 8.72, 28.03], [3.61, 5.64, 26.59], [-2.54, 2.56, 25.13], [3.53, 5.63, 23.73], [-2.54, 2.56, 22.26], [0.54, 1.53, 33.74], [-3.57, 4.61, 32.34], [0.54, 1.53, 30.88], [-3.57, 4.61, 29.43], [-2.54, 2.56, 28.03], [-3.56, 4.61, 26.59], [0.55, 1.52, 25.14], [-3.48, 4.62, 23.73], [0.46, 1.4, 22.33], [1.57, 4.61, 33.74], [-2.54, 7.69, 32.34], [1.57, 4.61, 30.88], [-2.54, 7.69, 29.43], [-1.51, 5.64, 28.03], [-2.54, 7.69, 26.57], [1.55, 4.61, 25.14], [-2.54, 7.69, 23.63], [1.43, 4.68, 22.34], [-0.49, 8.72, 33.74], [0.54, 6.67, 32.34], [-0.49, 8.72, 30.88], [0.54, 6.67, 29.43], [1.57, 4.61, 28.03], [0.54, 6.67, 26.59], [-0.49, 8.73, 25.14], [0.53, 6.75, 23.73], [-0.42, 8.86, 22.33], [-1.51, 5.64, 33.74], [-0.49, 3.59, 32.34], [-1.51, 5.64, 30.88], [-0.49, 3.59, 29.43], [0.54, 1.53, 28.03], [-0.49, 3.58, 26.59], [-1.5, 5.65, 25.14], [-0.48, 3.5, 23.73], [-1.38, 5.56, 22.33]], "largest_force_eV_per_A": 0.056}, "notes_on_the_results": {"warnings": ["Sr₃SnO has few states at its Fermi level, which its faces, strain or doping can therefore move, and it's calculated without spin–orbit coupling."]}, "run_times": ["structure search with the learned potential PET-MAD and D3 (75 atoms): 99 s on 16 vCPUs (AMD EPYC).", "r²SCAN+rVV10 relaxation of a slab in our DFT code (75 atoms): 3,869 s on 16 vCPUs (AMD EPYC).", "r²SCAN+rVV10 relaxation of a slab in our DFT code, 5 runs (30 to 75 atoms): 75 to 3,999 s each on 16 vCPUs (AMD EPYC).", "r²SCAN+rVV10 single point of a slab in our DFT code, 2 runs (75 atoms): 1,180 to 2,426 s each on 60 vCPUs (AMD EPYC, Intel Xeon).", "r²SCAN+rVV10 single point of a slab in our DFT code, 2 runs (30 atoms): 140 to 169 s each on 16 vCPUs (AMD EPYC).", "r²SCAN+rVV10 relaxation of a slab in our DFT code, 3 runs (45 to 75 atoms): 38 to 610 s each on 16 vCPUs (AMD EPYC, Intel Xeon).", "r²SCAN+rVV10 single point of a slab in our DFT code, 2 runs (45 atoms): 53 to 76 s each on 16 vCPUs (AMD EPYC).", "r²SCAN+rVV10 single point of a slab in our DFT code (75 atoms): 524 s on 60 vCPUs (Intel Xeon)."]}